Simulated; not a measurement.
{"formula": "PbCu2O2", "space_group": "C2/c", "property": "relaxed structure and ground state", "method": {"name": "r²SCAN+D4", "program": "dft", "in_general": "The crystal is relaxed with density functional theory in a plane-wave PAW code, using r²SCAN+D4, with spin. That is r²SCAN, a meta-GGA functional, with the D4 correction for dispersion forces. DFT starts from a learned potential's guess (PET-MAD or PET-OMat) where that lies near the starting structure, and from the starting structure too where the guess goes far. A few collinear magnetic orders are tried wherever a moment survives, and the relaxation keeps the starting symmetry unless such an order lowers it. All this is at 0 K, for perfectly ordered crystals, without zero-point energy, spin–orbit coupling or a Hubbard U. D4 adds an attraction between pairs of atoms, whose strength goes by their elements, their numbers of neighbours and their estimated charges, and a term for triples. For many elements the pairs' strength can change abruptly with the number of neighbours, which put steps of up to 40 meV per atom in the energies of their measured crystals as we scaled the cells. Such steps turned up with Be, Na, Mg, K, Ca, Cr, Mn, Fe, Co, Ni, Rb, Sr, Tc, Ru, Pd, In, Sn, Cs, Ba, Eu, Re, Os, Tl and Pb, though seldom with some of them. Smaller ones, of up to about 7 meV per atom, also turned up with some of the other elements, most often Mo and W.", "caveats": ["r²SCAN binds monovalent Cu in oxides too weakly against divalent Cu and the metal, by about 0.1 eV for each Cu atom in our test against measurement. So it makes Cu₂O unstable against CuO and Cu, though the real one is stable.", "Spin–orbit coupling, which is left out, may narrow or close this gap. In our tests on 186 insulators with lead, pooled over methods from PBE and r²SCAN to hybrids and G₀W₀, it took 0.3 eV off the gap in the median, and up to 1.4."]}, "notes": ["r²SCAN binds monovalent Cu in oxides too weakly against divalent Cu and the metal, by about 0.1 eV for each Cu atom in our test against measurement. So it makes Cu₂O unstable against CuO and Cu, though the real one is stable.", "The dispersion term of r²SCAN+D4 can change abruptly with an atom's number of neighbours. As we scaled measured crystals' cells, this put steps of up to 13 meV per atom in the energies of some with Pb. We didn't check this crystal or its elements' references for such a step. One could make its cell and energy wrong."], "structure": {"cell": {"a": 8.094, "b": 8.259, "c": 6.018, "beta": 132.8}, "sites": [["Pb", "4e", 0, 0.3802, 0.25], ["Cu", "4a", 0, 0, 0], ["Cu", "4c", 0.25, 0.25, 0], ["O", "8f", 0.1722, 0.1817, 0.2094]], "relaxed_in": "r²SCAN+D4", "starting_structure": "a measured one from the Crystallography Open Database", "before_relaxation": {"space_group": "C2/c", "cell": {"a": 8.222, "b": 8.289, "c": 6.015, "beta": 132.62}, "sites": [["Pb", "4e", 0, 0.3725, 0.25], ["Cu", "4a", 0, 0, 0], ["Cu", "4c", 0.25, 0.25, 0], ["O", "8f", 0.1708, 0.1833, 0.2101]]}}, "values": {"volume_Å3_per_atom": 14.76, "density_g_per_cm3": 8.24, "formation_energy_eV_per_atom": -0.8, "band_gap_eV": 0.81, "least_direct_gap_eV": 0.96, "magnetic_order": "none"}, "measured": ["Measured at an unlisted temperature: a = 8.222 Å, b = 8.289 Å, c = 6.015 Å and β = 132.62° (Szillat and Teske, Zeitschrift für anorganische und allgemeine Chemie 620, 1307, 1994; COD 1535315). The relaxed volume is 2.1% smaller. In the measured cell, the relaxed fractional coordinates put every atom within 0.07 Å of its measured place."], "notes_on_the_results": {"notes": ["Relaxed PbCu₂O₂: space group C2/c, 10 atoms in the primitive cell, 14.76 Å³ per atom, 8.24 g/cm³", "Neighbours: Pb has 4 O (2 at 2.27 and 2 at 2.48 Å) [PbO₄, all to one side, with angles of 79, 84, 87 and 156°]. Cu1 has 2 O at 1.84 Å (180° apart) and 2 Cu at 2.89 Å. Cu2 has 2 O at 1.84 Å (180° apart) and 2 Cu at 2.89 Å. O has 2 Cu at 1.84 Å (103° apart) and 2 Pb at 2.27 and 2.48 Å. The shortest Pb–Cu distance is 3.37 Å and Pb–Pb 3.60 Å.", "Formation energy: −0.800 eV per atom, from fcc Pb (space group Fm-3m), fcc Cu (space group Fm-3m) and O₂ molecules.", "Magnetism: no moments survive from a start with parallel spins.", "Band gap (r²SCAN+D4): 0.81 eV, indirect, from the zone-boundary point k = (0.5, 0.5, −0.5) to the zone-boundary point k = (0, 1, 0). The least direct gap is 0.96 eV, at the zone-boundary point k = (0, 1, 0). Spin–orbit coupling, which is left out, may narrow or close this gap. In our tests on 186 insulators with lead, pooled over methods from PBE and r²SCAN to hybrids and G₀W₀, it took 0.3 eV off the gap in the median, and up to 1.4. Here k is in the reciprocal axes of the conventional cell."]}, "run_times": {"this_calculation": ["r²SCAN+D4 single point, 2 runs (10 atoms): 12 s (60 k-points, spin-polarised) and 14 s (252 k-points) on 4 vCPUs (Intel Xeon).", "r²SCAN+D4 relaxation (10 atoms, 60 k-points, 6 steps): 12 s on 4 vCPUs (Intel Xeon).", "r²SCAN+D4 single point with band energies (10 atoms, 150 k-points, bands at 239 k-points): 7 s on 16 vCPUs (AMD EPYC).", "r²SCAN+D4 single point with band energies, 2 runs (10 atoms, 150 k-points): 14 s (bands at 29 k-points) and 15 s (bands at 59 k-points) on 4 vCPUs (Intel Xeon).", "Together these used 6.3 vCPU-minutes."]}}